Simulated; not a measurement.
{"formula": "PuTiCl6", "space_group": "C2/m", "property": "relaxed structure and formation energy", "method": {"name": "r²SCAN+U+rVV10 (U = 1.4 eV on Ti)", "program": "dft", "known_error": "On oxides and halides with a U in our tests, it missed measured formation enthalpies by 0.03 eV per atom and volumes by 2% on average."}, "notes": ["A learned potential took the relaxation's first steps, and DFT finished it. No distortion of lower symmetry was looked for, except any that an order of spins or orbitals brings, so the crystal may be unstable against one.", "The values with spin–orbit coupling rest on a further run, with no atom moved and the spins started along c. All the others leave it out. With Pa to Cm we haven't tested the coupling's effect on the formation energy against measurement, and it can differ much between functionals and between programs.", "The hull is built from a list of measured and predicted phases of these elements, in the same method. Most of those were relaxed by a learned potential and then loosely by DFT, which in a few left the potential's cell as it was.", "The energies of the metals with a U, and of O₂, F₂ and Cl₂, each have a shift that is fitted to measured formation enthalpies.", "The density takes Pu's mass number as 244.", "A label such as Cl1 counts that element's sites, in the structure's order.", "Our list of phases has no other structure of this formula, so none was compared.", "A partly filled 5f shell has several states in r²SCAN, and a calculation can end in one that is up to 0.1 eV per atom above the lowest, with another gap and another ranking of the magnetic orders.", "The moments on plutonium are the spins alone, without the orbital moment, which opposes the spin and is usually as large or larger. The real moments on plutonium, and their order, may be quite different, or they may vanish. With five 5f electrons plutonium's real moment is about 1 μB at most, and with six it is zero, so a larger spin here doesn't mean a larger real moment.", "Plutonium has no stable isotope, so this crystal is radioactive.", "With spin–orbit coupling a gap in r²SCAN+U+rVV10 is usually too narrow, so it needn't be nearer the real one than the gap without.", "r²SCAN+U+rVV10 can choose the wrong magnetic order, or give one to a crystal that really has none."], "caution": "Some of these results are doubtful; see the notes after them.", "values": {"formation_energy_eV_per_atom": -2.093, "energy_above_hull_meV_per_atom": 71, "band_gap_eV": 0.79, "gap_is_direct": false, "least_direct_gap_eV": 0.83, "density_g_per_cm3": 3.96, "volume_Å3_per_atom": 26.43, "magnetic_order": "ferromagnetic", "kind_of_order_is_decided_in_this_method": false, "net_moment_μB_per_formula_unit": 6.0, "formation_energy_with_spin_orbit_eV_per_atom": -2.078, "band_gap_with_spin_orbit_eV": 0.59, "dimensions_of_bonding": 2, "is_polar": false, "nearest_neighbours_Å": {"Ti–Cl": 2.41, "Pu–Cl": 2.72}, "neighbours": {"Pu": "6 Cl (4 at 2.72 and 2 at 2.73 Å) [PuCl₆ octahedron, angles 79 to 101°]", "Ti": "6 Cl (2 at 2.41 and 4 at 2.45 Å) [TiCl₆ octahedron]", "Cl1": "1 Ti at 2.41 Å and 1 Pu at 2.73 Å", "Cl2": "1 Ti at 2.45 Å and 1 Pu at 2.72 Å"}, "shortest_distances_of_other_pairs_Å": {"Pu–Ti": 3.84}, "lowest_mixture_of_other_formulas": [{"formula": "PuCl3", "space_group": "P6_3/m", "share_of_atoms": 0.5, "formation_energy_eV_per_atom": -2.43, "structure_is_from": "the Materials Project"}, {"formula": "TiCl3", "space_group": "P-1", "share_of_atoms": 0.5, "formation_energy_eV_per_atom": -1.898, "structure_is_from": "the Materials Project"}], "energy_above_that_mixture_meV_per_atom": 71}, "structure": {"cell": {"a": 6.465, "b": 10.733, "c": 6.353, "beta": 106.43}, "sites": [["Pu", "2a", 0, 0, 0], ["Ti", "2d", 0, 0.5, 0.5], ["Cl", "4i", 0.2527, 0, 0.7206], ["Cl", "8j", 0.215, 0.3396, 0.7388]], "relaxed_in": "r²SCAN+U+rVV10 (U = 1.4 eV on Ti)", "before_relaxation": {"source": "a calculated one from the Alexandria database", "space_group": "C2/m", "cell": {"a": 6.409, "b": 12.413, "c": 6.382, "beta": 106.77}, "sites": [["Pu", "2a", 0, 0, 0], ["Ti", "2d", 0, 0.5, 0.5], ["Cl", "4i", 0.2628, 0, 0.7316], ["Cl", "8j", 0.2222, 0.3609, 0.7267]]}}, "notes_on_the_results": {"notes": ["Through its 6 Cl, Pu shares edges with 2 Ti, and corners with 2 Ti. Through its 6 Cl, Ti shares edges with 2 Pu, and corners with 2 Pu.", "The strongest bonds, judged by their lengths, form layers, and the shortest contact between those is Cl–Cl at 3.66 Å.", "The formation energy is relative to distorted δ-Pu (not its usual form, antiferromagnetic in r²SCAN+rVV10, unlike the real metal), Ti's fitted energy and Cl₂'s fitted energy.", "The magnetic order is undecided, since the lowest states are too close to rank with confidence.", "Occupations of the d shells' natural orbitals, out of 1 for each spin, with U = 1.4 eV on Ti: Ti, majority 0.97, 0.27, 0.23, 0.12, 0.11 and minority 0.22 × 2, 0.09 × 2, 0.06.", "The electrons with a U may settle in several states, and this is the lowest that a search found in this cell.", "The band gap is indirect, from the zone-boundary point k = (0, 1, 0) to the zone-boundary point k = (0, 1, 0.5). Both edges of the gap belong to the majority spin. The least direct gap within one spin lies at the zone-boundary point k = (0, 1, 0.5). r²SCAN puts the filled 5f levels of plutonium too high and the empty ones too low, so the real gap may be much wider than r²SCAN's, as it was by 1.5 to 2 eV in our tests of three dioxides. Here k is in the reciprocal axes of the conventional cell."]}, "run_times": {"relaxation_and_ground_state": ["The learned potential PET-OMat, first guess at the structure, which DFT may not use (8 atoms): 6 s on 4 vCPUs (AMD EPYC).", "r²SCAN+U+rVV10 single point, 9 runs (8 atoms, spin-polarised): from 21 s (3×3×3 k-mesh, light settings) to 2.4 min (36 k-points) on 4 vCPUs (Intel Xeon), summing to 8.2 min.", "r²SCAN+U+rVV10 single point, 14 runs (spin-polarised): from 11 s (16 atoms, 40 k-points, light settings) to 2.3 min (16 atoms, 32 k-points, light settings) on 16 vCPUs, summing to 10 min.", "r²SCAN+U+rVV10 search for the lowest filling of the orbitals, 2 runs (8 atoms, spin-polarised, light settings): 39 s (18 k-points) and 2.3 min (12 k-points) on 4 vCPUs (Intel Xeon).", "r²SCAN+U+rVV10 relaxation, 5 runs (spin-polarised): from 36 s (8 atoms, 192 k-points, 2 steps) to 5.3 min (8 atoms, 96 k-points, 12 steps) on 16 vCPUs, summing to 10 min.", "r²SCAN+U+rVV10 single point with band energies, 3 runs (8 atoms, 192 k-points, spin-polarised): from 20 s (bands at 43 k-points) to 90 s (bands at 195 k-points) on 16 vCPUs, summing to 3.0 min.", "r²SCAN+U+rVV10 single point with band energies (8 atoms, 63 k-points, bands at 17 k-points, spin-polarised): 95 s on 4 vCPUs (Intel Xeon).", "r²SCAN+U+rVV10+SOC single point with band energies, 2 runs (8 atoms, 63 k-points): 1.9 min (bands at 17 k-points) and 4.4 min (with a search for the band edges over many further k-points) on 16 vCPUs (Intel Xeon).", "Together these used 8.8 vCPU-hours."]}}